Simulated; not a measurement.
{"formula": "TlAgFe2Cl8", "space_group": "R-3", "property": "band gap", "method": {"name": "HSE06, without phonons or spin–orbit coupling, but for the values that name the coupling", "program": "dft", "known_error": "In our tests on 44 magnetic insulators of 3d metals, HSE06 missed the measured gap, mostly an edge of absorption, by 0.7 eV on average, and was usually too wide."}, "notes": ["Whether the gap is direct is judged in the zone of the magnetic cell, which is twice as large as the crystal's primitive cell and folds its bands.", "Excitations within a partly filled d shell can absorb light far below this gap.", "That is with the moments along c, and is only an estimate, since a magnet's band edges may be other states in the two methods.", "The remaining notes are on the crystal's structure and ground state.", "r²SCAN+U+rVV10 can choose the wrong magnetic order, or give one to a crystal that really has none."], "structure": {"cell": {"a": 6.314, "c": 26.577}, "sites": [["Tl", "3a", 0, 0, 0], ["Ag", "3b", 0, 0, 0.5], ["Fe", "6c", 0, 0, 0.2505], ["Cl", "6c", 0, 0, 0.3334], ["Cl", "18f", -0.0106, 0.343, 0.4409]], "relaxed_in": "r²SCAN+U+rVV10 (U = 2.5 eV on Fe)", "starting_structure": "a calculated one from the Alexandria database"}, "values": {"band_gap_eV": 2.87, "gap_type": "direct", "least_direct_gap_eV": 2.87, "band_gap_with_spin_orbit_eV": 2.83, "sizes_of_the_largest_moments_within_atomic_spheres_μB": {"Fe": 3.92, "Cl": 0.15}}, "ground_state": {"method": "r²SCAN+U+rVV10", "program": "dft", "energy_above_hull_meV_per_atom": 8, "band_gap_eV": 1.92, "band_gap_with_spin_orbit_eV": 1.88, "magnetic_order": "antiferromagnetic"}, "notes_on_the_results": {"notes": ["The gap with spin–orbit coupling is HSE06's, less the 0.04 eV that the coupling takes from the gap in r²SCAN+U+rVV10 on this structure."]}, "run_times": {"this_property": ["HSE06 single point with band energies (24 atoms, 18 k-points, bands at 9 k-points, spin-polarised): 2.2 min on 32 vCPUs (Intel Xeon)."]}}